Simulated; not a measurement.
{"formula": "V2Pd9Cu", "space_group": "P4/mmm", "property": "Bader charges", "method": {"name": "r²SCAN, with Bader's analysis of the density", "program": "our DFT code", "known_error": "In our tests on over 100 crystals, our DFT code's and VASP's mean charges of an element differed by 0.01 e in the median, and by about 0.3 e at most, in perchlorates, where our DFT code's match a calculation with all the electrons."}, "notes": ["Sites are numbered by element in the order of the structure's list, and are given only where an element's atoms differ by 0.05 e or more.", "A Bader charge is not an oxidation state: in a salt it's usually smaller, and in an alloy it also counts how the atoms share the space.", "Our own script averages the atoms' charges, and gives any maximum of the density on a bond between two like atoms of a non-metal or metalloid to those atoms.", "Electrons between the atoms, as in an electride, count as an atom's unless the density has a maximum there.", "The remaining notes are on the crystal's structure and ground state.", "r²SCAN can give a metal moments that are too large, or that the real one lacks, and can choose the wrong order."], "values": {"mean_charges_e": {"V": 1.3, "Pd": -0.32, "Cu": 0.26}, "charges_of_unlike_sites_e": {"Pd1": -0.16, "Pd2": -0.39, "Pd3": -0.39, "Pd4": -0.28}, "mean_basin_volumes_Å3": {"V": 9.9, "Pd": 15.7, "Cu": 11.6}}, "structure": {"cell": {"a": 3.851, "c": 11.647}, "sites": [["V", "2g", 0, 0, 0.3263], ["Pd", "1c", 0.5, 0.5, 0], ["Pd", "2e", 0, 0.5, 0.5], ["Pd", "2h", 0.5, 0.5, 0.3348], ["Pd", "4i", 0, 0.5, 0.1688], ["Cu", "1a", 0, 0, 0]], "relaxed_in": "r²SCAN", "starting_structure": "a calculated one from the Alexandria database"}, "ground_state": {"method": "r²SCAN", "program": "our DFT code", "energy_above_hull_meV_per_atom": 6, "magnetic_order": "antiferromagnetic"}, "run_times": {"this_property": ["Our DFT code, r²SCAN single point with Bader charges (24 atoms, 294 k-points, spin-polarised): 65 s on 16 vCPUs (AMD EPYC)."]}}